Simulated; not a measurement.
{"formula": "Pr3Au3Sb4", "space_group": "I-43d", "property": "Mössbauer parameters", "of": {"nucleus": "197Au"}, "method": {"name": "r²SCAN+rVV10", "program": "our DFT code", "known_error": "Those of linear gold(I) were 11 to 38% too small, and those of square-planar gold(III) up to 1.9 mm/s off, most of all where the measured one is near zero."}, "notes": ["Spin–orbit coupling is left out, which can move the gradients at and beside Au and Sb. In our tests it moved some heavy elements' by next to nothing, and Bi's in Bi₂Se₃ by over half.", "The line was fitted to shifts from −1.47 to +2.45 mm/s, so one outside that range may be further off.", "The remaining notes are on the crystal's structure and ground state.", "Pr is calculated as trivalent, with its 4f electrons held in the core, so their moment and levels are left out. Its PAW file is pslibrary's, regenerated with an added f projector that was set by agreement with VASP.", "Without spin–orbit coupling, a narrow gap in r²SCAN+rVV10 of a compound of Sb, Te, Hg or Tl can be too wide as well as too narrow.", "With spin–orbit coupling a gap in r²SCAN+rVV10 is usually too narrow, so it needn't be nearer the real one than the gap without.", "The ground state's values with spin–orbit coupling are our DFT code's without it, plus the changes that VASP finds in r²SCAN, since our DFT code can't add it with our PAW files that hold 4f electrons in the core."], "caution": "The crystal's structure or ground state is in some doubt; see the notes after the results.", "values": {"sites": {"Au": {"isomer_shift_mm_per_s": null, "quadrupole_splitting_mm_per_s": -0.11, "Vzz_1e21_V_per_m2": -1.01, "asymmetry": 0, "Vzz_axis": "along ⟨100⟩"}}}, "structure": {"cell": {"a": 10.079}, "sites": [["Pr", "12a", 0.375, 0, 0.25], ["Au", "12b", 0.875, 0, 0.25], ["Sb", "16c", 0.0852, 0.0852, 0.0852]], "relaxed_in": "r²SCAN+rVV10", "starting_structure": "a calculated one from the Materials Project"}, "ground_state": {"method": "r²SCAN+rVV10", "program": "our DFT code", "energy_above_hull_meV_per_atom": 0, "magnetic_order_without_4f_moments": "none"}, "notes_on_the_results": {"notes": ["The parameters are for atoms at rest. Velocities are for the γ ray of 77.3 keV. The splitting has the sign of eQVzz, for the ground level's tabulated quadrupole moment Q of +547 mb (Stone, IAEA, INDC(NDS)-0833, 2021).", "At Au the isomer shift comes out as +3.41 mm/s.", "By Löwdin's projections in our DFT code, Au's d orbitals hold 9.59 electrons, and dxy + dx²−y² − (dxz + dyz)/2 − dz² is +0.02, with z along the axis of Vzz. These counts move charge from anions to cations, so they compare only between sites with like neighbours, and to about 0.03 electron. A positive imbalance makes Vzz more positive, but uneven p orbitals, which aren't counted, often outweigh it.", "The isomer shift is against a source in Pt, from the density at the nucleus by a straight line that is fitted to the measured shifts of 12 sites. It misses those by nearly a fifth of their range, so the shift isn't given as a value. Any hyperfine field from the 4f moments of Pr is left out.", "The remaining notes are on the crystal's structure and ground state.", "The ground state's band edges weren't searched for again with spin–orbit coupling, so its gap with that may be too wide."]}, "run_times": {"this_property": ["Our DFT code, r²SCAN+rVV10 single point with electric field gradients (20 atoms, 5×5×5 k-mesh): 61 s on 4 vCPUs (Intel Xeon).", "Our DFT code, r²SCAN+rVV10 single point (20 atoms, 5×5×5 k-mesh): 54 s on 4 vCPUs (AMD EPYC).", "Together these used 7.7 vCPU-minutes."]}}